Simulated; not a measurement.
{"formula": "Li2MnO2F", "space_group": "P-1", "property": "refractive index and optical absorption", "method": {"name": "r²SCAN+U by independent particles, moved to HSE06's gap, without excitons, local fields, phonons or spin–orbit coupling", "program": "dft", "known_error": "We have no test on magnets, and in our tests on 54 other crystals with direct gaps over 1.2 eV, it missed the refractive index measured below the gap by 3% on average."}, "notes": ["In a magnet one shift for all transitions is crude, and those within an ion's own shell, which colour many such crystals, are missing.", "The onsets share the error of HSE06's gap. In our tests on 44 magnetic insulators of 3d metals, HSE06 missed the measured gap, mostly an edge of absorption, by 0.7 eV on average, and was usually too wide.", "The remaining notes are on the crystal's structure and ground state.", "The crystal's structure is within 0.1 Å of space group C2/m.", "In our tests on oxides, the gap in r²SCAN with a U missed measured ones by 0.5 eV on average, and was about as often too wide as too narrow.", "r²SCAN+U can choose the wrong magnetic order, or give one to a crystal that really has none."], "values": {"refractive_index_at_long_wavelengths": 1.85, "electronic_permittivity": 3.44, "refractive_index_at_589_nm": 1.9, "refractive_index_at_589_nm_by_polarisation": {"at 44° from c": 1.73, "at 46° from c": 1.91, "at 6° from a": 2.05}, "birefringence_at_long_wavelengths": 0.289, "birefringence_at_589_nm": 0.323, "abbe_number": 25, "onset_of_direct_absorption_at_1_per_μm_eV": 3.52, "onset_above_band_gap_eV": 0.06, "onset_of_direct_absorption_at_10_per_μm_eV": 5.14, "direct_absorption_at_589_nm_per_μm": 0, "efficiency_of_an_ideal_solar_cell_0.5_μm_thick_by_direct_absorption_percent": 1.2}, "structure": {"cell": {"a": 2.817, "b": 3.003, "c": 14.272, "alpha": 85.93, "beta": 89.85, "gamma": 62.27}, "sites": [["Li", "1a", 0, 0, 0], ["Li", "1b", 0, 0, 0.5], ["Li", "2i", 0.3401, 0.3167, 0.1595], ["Mn", "2i", 0.3274, 0.3454, 0.6701], ["O", "2i", 0.0292, 0.9413, 0.2506], ["O", "2i", 0.3163, 0.3674, 0.4091], ["F", "2i", 0.3267, 0.3477, 0.9203]], "relaxed_in": "r²SCAN+U (U = 1.7 eV on Mn)", "starting_structure": "a calculated one from the Materials Project"}, "ground_state": {"method": "r²SCAN+U", "program": "dft", "energy_above_hull_meV_per_atom": 20, "magnetic_order": "antiferromagnetic"}, "notes_on_the_results": {"notes": ["Every transition is moved up by 1.48 eV, which makes the least direct gap 3.47 eV, as in HSE06. That is also its band gap, to within 0.02 eV.", "The transition across r²SCAN+U's least direct gap is weak: its Kane energy 2|p|²/m is 0.01 eV, as a mean over polarisations. The first transition at that point whose mean Kane energy is 1 eV or more lies 2.05 eV higher.", "Some polarisation reaches 1 per μm at 3.47 eV, and at 3.59 eV all of them do, a spread of 0.12 eV. The first polarisation lies at 40° from c and the last at 32° from a, 74° apart.", "Up to 10 eV, the mean ε₂, smoothed by 0.1 eV, has peaks of 0.63 at 3.8 eV, 4.1 at 5.7 eV and 4.0 at 7.2 eV."]}, "run_times": {"this_property": ["HSE06 single point with band energies (24 atoms, 30 k-points, bands at 7 k-points, spin-polarised): 50 s on 16 vCPUs (Intel Xeon).", "r²SCAN+U single point with independent-particle optics (24 atoms, 240 k-points, 120-point k-mesh for the optics, 155 bands, k·p interpolation between the k-points, spin-polarised): 88 s on 16 vCPUs (AMD EPYC).", "r²SCAN+U single point with independent-particle optics (24 atoms, 240 k-points, 1 k-point for the optics, 51 empty bands, spin-polarised): 1.7 min on 16 vCPUs (Intel Xeon).", "Together these used 63 vCPU-minutes."]}}